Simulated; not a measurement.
{"formula": "Fr2PoSe2", "space_group": "Cmc2_1", "property": "relaxed structure and formation energy", "method": {"name": "r²SCAN+rVV10", "program": "dft", "known_error": "On compounds with a large volume per atom in our tests, it missed measured formation enthalpies by 0.06 eV per atom and volumes by 1.7% on average."}, "notes": ["A learned potential took the relaxation's first steps, and DFT finished it. No distortion of lower symmetry was looked for, except any that an order of spins or orbitals brings, so the crystal may be unstable against one.", "The values with spin–orbit coupling rest on a further run, with no atom moved. All the others leave it out.", "The hull is built from a list of measured and predicted phases of these elements, in the same method. Most of those were relaxed by a learned potential and then loosely by DFT, which in a few left the potential's cell as it was.", "The density takes Po's mass number as 209.", "A label such as Fr1 counts that element's sites, in the structure's order.", "Our list of phases has no other structure of this formula, so none was compared.", "Nearly all the compounds of Fr and Po from which the hull is built are copies of like elements' compounds, so a missing competing phase is likelier than usual.", "Polonium and francium have no stable isotopes, so this crystal is radioactive.", "Without spin–orbit coupling, the gap in r²SCAN+rVV10 of a compound of Pb, Bi or Po can be far wider than the real one, as it is in PbTe and Bi₂Te₃.", "With spin–orbit coupling a gap in r²SCAN+rVV10 is usually too narrow, so it needn't be nearer the real one than the gap without."], "structure": {"cell": {"a": 5.229, "b": 22.118, "c": 7.517}, "sites": [["Fr", "4a", 0, 0.0243, 0], ["Fr", "4a", 0, 0.2015, 0.2561], ["Po", "4a", 0, 0.3756, 0.1453], ["Se", "4a", 0, 0.1656, 0.742], ["Se", "4a", 0, 0.4194, 0.8124]], "relaxed_in": "r²SCAN+rVV10", "before_relaxation": {"source": "a guess, made by putting other elements into another crystal's structure, with its cell estimated from like compounds, by learned potentials and a fit to DFT's volumes", "space_group": "Cmc2_1", "cell": {"a": 5.453, "b": 21.893, "c": 7.619}, "sites": [["Fr", "4a", 0, 0.0168, 0], ["Fr", "4a", 0, 0.2024, 0.2221], ["Po", "4a", 0, 0.3813, 0.1446], ["Se", "4a", 0, 0.1576, 0.7072], ["Se", "4a", 0, 0.4112, 0.7998]]}}, "values": {"formation_energy_eV_per_atom": -0.895, "energy_above_hull_meV_per_atom": 16, "band_gap_eV": 0.88, "gap_is_direct": false, "least_direct_gap_eV": 1.22, "density_g_per_cm3": 6.21, "volume_Å3_per_atom": 43.47, "magnetic_order": "none", "formation_energy_with_spin_orbit_eV_per_atom": -0.896, "band_gap_with_spin_orbit_eV": 0.72, "least_direct_gap_with_spin_orbit_eV": 0.89, "dimensions_of_bonding": 3, "is_polar": true, "nearest_neighbours_Å": {"Po–Se": 2.68, "Fr–Se": 3.68}, "neighbours": {"Fr1": "5 Se (1 at 3.68, 2 at 3.73 and 2 at 3.77 Å) [FrSe₅ square pyramid; 1 more Se at 4.58 Å]", "Fr2": "6 Se at 3.74 to 3.95 Å and 1 Po at 3.94 Å [FrSe₆ octahedron, angles 75 to 101°]", "Po": "3 Se (1 at 2.68 and 2 at 2.86 Å) [PoSe₃, with angles of 111 and 132°]", "Se1": "2 Po at 2.86 Å (132° apart) and 5 Fr at 3.68 to 3.95 Å", "Se2": "1 Po at 2.68 Å and 6 Fr (2 at 3.73, 2 at 3.76 and 2 at 3.77 Å)"}, "shortest_distances_of_other_pairs_Å": {"Fr–Fr": 3.91}, "lowest_mixture_of_other_formulas": [{"formula": "Fr2PoSe", "space_group": "Pnma", "share_of_atoms": 0.533, "formation_energy_eV_per_atom": -1.042, "structure_is_by_analogy": true}, {"formula": "Fr2PoSe4", "space_group": "C2/m", "share_of_atoms": 0.467, "formation_energy_eV_per_atom": -0.762, "structure_is_by_analogy": true}], "energy_above_that_mixture_meV_per_atom": 16}, "notes_on_the_results": {"notes": ["Through its 3 Se, Po shares corners with 2 Po (Po–Se–Po 132°). That count leaves out Fr.", "The formation energy is relative to bcc Fr (a calculated form, as the solid has never been made), simple cubic Po and trigonal Se.", "No moments survive from a start with parallel spins.", "The band gap is indirect, from a point near k = (0.5, 0.5, 0.17) to a point near k = (0.31, 0.92, 0.47). The least direct gap lies at a point near k = (0.39, 0.77, 0.4). Here k is in the reciprocal axes of the conventional cell.", "Spin–orbit coupling changes the gap by at most a third, and on average narrows the direct gaps by under a third of the least one, so the bands are taken not to be inverted by it."]}, "run_times": {"relaxation_and_ground_state": ["The learned potential PET-MAD, first guess at the structure, which DFT may not use (10 atoms): 9 s on 4 vCPUs (Intel Xeon).", "r²SCAN+rVV10 single point, 2 runs (10 atoms): 80 s (36 k-points) and 96 s (20 k-points, spin-polarised) on 4 vCPUs (Intel Xeon).", "r²SCAN+rVV10 relaxation, 2 runs (10 atoms): 73 s (135 k-points, 2 steps) and 5.6 min (48 k-points, 18 steps) on 16 vCPUs (Intel Xeon).", "r²SCAN+rVV10 single point with band energies, 2 runs (10 atoms, 48 k-points): 52 s (bands at 63 k-points) and 59 s (bands at 37 k-points) on 16 vCPUs (Intel Xeon).", "r²SCAN+rVV10 single point with band energies (10 atoms, 48 k-points, bands at 17 k-points): 73 s on 4 vCPUs (Intel Xeon).", "r²SCAN+rVV10+SOC single point with band energies, 2 runs (10 atoms, 36 k-points): 3.8 min (bands at 13 k-points) and 22 min (with a search for the band edges over many further k-points) on 16 vCPUs (Intel Xeon).", "Together these used 9.4 vCPU-hours."]}}